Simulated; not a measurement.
{"formula": "Y6CoRh", "space_group": "Pmn2_1", "property": "orbital make-up of the electronic states", "method": {"name": "r²SCAN, with Löwdin's projections of the states", "program": "our DFT code", "known_error": "In our tests on 61 crystals, our DFT code and VASP agreed within 0.05 eV on a centre and 1 point on a share nine times in ten, but another choice of orbitals often changes a share by 10 to 60% of itself, and typically moves a centre by 0.1 eV, or by 0.3 for an early metal's d and 0.7 for a metal's p."}, "notes": ["Our DFT code projects the states on free atoms' orbitals, made orthogonal by Löwdin's method, and our own script averages over energy, so counts and shares are approximate.", "A shell's centre is the mean energy of the middle 80% of its filled states, over all its element's atoms, and its marks are the means around their 10% and 90% points. Its count includes its share of the bonds, so a formally empty shell has one too.", "Energies are from the Fermi level, and states are counted down to −12 eV, or −17 for Y 4d. A shell may have gaps between its marks, so its centre is a mean and needn't be a level. Weight in a distant band can pull a mark far out, and the centre too.", "Densities of states are of both spins, and are converged to about 5%, except beside narrow peaks and in dips. Those at the Fermi level are averaged over about 0.1 eV, so beside a steep edge they take in its tail.", "The rest of the states lies in shells that aren't named, such as most elements' outer s, or in no orbital, as between the atoms. Most metals' empty p shells aren't projected on, so their neighbours' counts and shares take in part of that weight.", "The d shell of Y is wide enough to take in part of the neighbours' states, so its weight in the filled states and at the Fermi level can be too high.", "The remaining notes are on the crystal's structure and ground state.", "The crystal's relaxation began in space group Pmc2_1 with 16 atoms in the primitive cell, and didn't keep that symmetry.", "r²SCAN puts the magnetic metals Cr, Fe and Co too low in energy beside many of their compounds, so one that has been made can seem unstable, most of all where that element is among its competing phases.", "r²SCAN can give a metal moments that are too large, or that the real one lacks, and can choose the wrong order."], "structure": {"cell": {"a": 19.136, "b": 6.346, "c": 7.067}, "sites": [["Y", "2a", 0, 0.1, 0], ["Y", "2a", 0, 0.8806, 0.4904], ["Y", "4b", 0.0892, 0.5604, 0.1261], ["Y", "4b", 0.0902, 0.419, 0.6254], ["Y", "4b", 0.157, 0.0651, 0.277], ["Y", "4b", 0.1567, 0.9161, 0.7823], ["Y", "4b", 0.2496, 0.3891, 0.9139], ["Co", "2a", 0, 0.2867, 0.3381], ["Co", "2a", 0, 0.6955, 0.8353], ["Rh", "4b", 0.2443, 0.1991, 0.5688]], "relaxed_in": "r²SCAN", "starting_structure": "a guess, made by putting other elements into another crystal's structure, and relaxing or resizing it with learned potentials"}, "values": {"filled_shells": {"Y 4d": {"electrons_per_atom": 2.0, "centre_eV": -1.4, "lower_mark_eV": -3.0, "upper_mark_eV": -0.2}, "Co 3d": {"electrons_per_atom": 7.9, "centre_eV": -1.63, "lower_mark_eV": -2.3, "upper_mark_eV": -0.8}, "Rh 4d": {"electrons_per_atom": 8.4, "centre_eV": -2.7, "lower_mark_eV": -3.1, "upper_mark_eV": -1.9}}, "states_at_the_fermi_level_per_eV_per_atom": 1.0, "mean_states_per_eV_per_atom_in_ranges_from_the_fermi_level": {"−1.5 to 0 eV": 1.04, "−0.3 to 0 eV": 1.06, "0 to 0.3 eV": 0.94, "0 to 1.5 eV": 1.16}, "shares_at_the_fermi_level_percent": {"Y 4d": 74, "Co 3d": 8, "Rh 4d": 3, "the rest": 16}, "states_at_the_fermi_level_per_eV_per_atom_of_its_element": {"Y 4d": 0.98, "Co 3d": 0.61, "Rh 4d": 0.23}}, "ground_state": {"method": "r²SCAN", "program": "our DFT code", "energy_above_hull_meV_per_atom": 17, "magnetic_order": "ferrimagnetic"}, "notes_on_the_results": {"notes": ["Within 1.5 eV of the Fermi level the density of states, per eV and atom and averaged over about 0.1 eV, is highest (1.52) at +1.45 eV. Within 1.5 eV of the Fermi level it is lowest (0.83) at −0.80 eV."]}, "run_times": {"this_property": ["Our DFT code, r²SCAN single point with density of states, with its SCF unconverged (32 atoms, 90 k-points, 440-point k-mesh for the density of states, spin-polarised): 24 min on 16 vCPUs (AMD EPYC).", "Our DFT code, r²SCAN single point with density of states (32 atoms, 90 k-points, 440-point k-mesh for the density of states, spin-polarised): 40 min on 32 vCPUs (AMD EPYC).", "Together these used 28 vCPU-hours."]}}